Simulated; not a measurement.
{"material": "amorphous C₉₄Si₆ at 2.168 g/cm³", "family": "covalent amorphous films", "design": {"base": "C", "second": "Si", "second_percent": 6, "third": null, "third_percent": 0, "fourth": null, "fourth_percent": 0, "packing": 66}, "nominal_atomic_percent": {"C": 94.0, "Si": 6.0}, "method": "Learned potentials (NEPs) cooled 6 melts of about 100 atoms (starting temperature 4500 to 4900 K) at 160 to 680 K/ps, at the design's density. Of several coolings of each, the amorphous one of lowest energy was annealed by the learned potential PET-MAD. The amorphous ones were 4 from NEP89. r²SCAN+rVV10 then relaxed each glass's atoms at 0 K. Springs hindered gas molecules from forming while it was hot, and where there is Si they also hinder any O from bonding to C or H. The density is an input. So fast a quench leaves far more dangling bonds than a real film has, and the composition may really crystallise or unmix. VASP then calculated the cells in r²SCAN+rVV10 at one k-point, without spin. A cell counts as relaxed if no force is over 0.15 eV/Å. A learned potential proposes how the ions follow a strain or a field, and directions in which it slides are pinned. That can leave one cell's modulus a fifth too high. The moduli are Voigt's averages, an upper bound. Neighbours are counted within 0.4 Å of the sum of their covalent radii but not across four-membered rings, and their means are over the atoms other than hydrogen. The mean bond length averages each kind of bond's median, and leaves out bonds to hydrogen. The formation energy is from the elements' crystals and molecules, whose runs had their own cutoff and k-meshes, with no correction. The electrons' responses are plain r²SCAN's. The spectrum is of independent electrons on a finer mesh, with the empty bands raised by HSE06's shift. The index is at 633 nm, from ε∞ in a finite field, with that spectrum's dispersion. A defect's absorption can pull a cell's index below √ε∞.", "check_against_measurements": {"summary": "Against measurements on deposited films, at their measured densities, this method's mean error, and its root-mean-square error in a change, were: Young's modulus 15% high and 31% (9 cases, and 4 with no value); index 31% high and 76% (10 cases, and 7 with no value); dielectric constant κ 4% low and 23% (13 cases, and 1 with no value). Over amorphous materials of all sorts, they were 1% high and 2% for 50 bond lengths, and 1% high and 13% for 53 coordination numbers. The index did no better than predicting no change. No formation energy or thermal conductivity was compared.", "properties": {"Young's modulus": {"bar": "missed, with an error in a change of 31%, against a bar of 22% and 143% for predicting no change", "least_change_taken_as_resolved": "37%"}, "dielectric constant κ": {"bar": "missed, with an error in a change of 23%, against a bar of 15% and 40% for predicting no change", "least_change_taken_as_resolved": "27%"}, "mean bond length": {"bar": "missed, with an error in a change of 2.7% among films, against a bar of 2% and 22% for predicting no change", "least_change_taken_as_resolved": "4%"}, "mean coordination number": {"bar": "missed, with an error in a change of 13% (15% among films), against a bar of 10% and 69% for predicting no change", "least_change_taken_as_resolved": "17%"}}, "failed": {"refractive index": "an error in a change of 76%, against a bar of 3.5% and 18% for predicting no change"}}, "density_g_per_cm3": {"mean": 2.168, "standard_error": 0.0, "cells": 4}, "youngs_modulus_gpa": {"mean": 228.318, "standard_error": 8.253, "cells": 4}, "mean_coordination": {"mean": 3.125, "standard_error": 0.015, "cells": 4}, "mean_bond_length_angstrom": {"mean": 1.508, "standard_error": 0.01, "cells": 4}, "formation_energy_ev_per_atom": {"mean": 0.612, "standard_error": 0.007, "cells": 4}, "pressure_gpa": {"mean": -3.46, "standard_error": 1.754, "cells": 4}, "reuss_lower_bound_on_youngs_modulus_gpa": 189.669, "neighbours": {"C": {"C": {"number": 2.894, "median_distance_angstrom": 1.442}, "Si": {"number": 0.191, "median_distance_angstrom": 1.896}}, "Si": {"C": {"number": 3.0, "median_distance_angstrom": 1.896}, "Si": {"number": 0.75, "median_distance_angstrom": 2.366}}}, "notes_on_the_results": {"remarks": ["2 of the 6 melts ended with crystallites or stacked layers, and are left out.", "Cell 1 gave no response to a field. The electrons didn't reach self-consistency.", "Cell 2 gave no response to a field. Its gap in r²SCAN is under 0.25 eV, which is too narrow for a finite field.", "Cell 4 gave no response to a field. Its gap in r²SCAN is under 0.25 eV, which is too narrow for a finite field.", "HSE06's highest filled and lowest empty levels at Γ, which may be a defect's, lie 0.18, 0.24, 0.24 eV apart in the cells. It puts the six levels on each side of the gap 0.42 eV further apart, on average, than r²SCAN does."]}, "run_times": ["melt and quenches on learned NEPs in LAMMPS, and an anneal on PET-MAD-S 1.6, 6 runs (100 atoms): 5,684 to 6,280 s each on 4 vCPUs (AMD EPYC).", "r²SCAN+rVV10 relaxation in VASP, 4 runs (100 atoms): 338 to 998 s each on 16 vCPUs (AMD EPYC, Intel Xeon).", "a step, with no result, 3 runs: 48 to 4,454 s each on 16 vCPUs (AMD EPYC, Intel Xeon).", "r²SCAN+rVV10 elastic constants in VASP, 4 runs (100 atoms): 522 to 857 s each on 16 vCPUs (AMD EPYC, Intel Xeon).", "HSE06 levels in VASP, 3 runs (100 atoms): 94 to 137 s each on 16 vCPUs (AMD EPYC).", "r²SCAN optical spectrum in VASP, 3 runs (100 atoms): 317 to 353 s each on 16 vCPUs (AMD EPYC)."]}